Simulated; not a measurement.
{"formula": "Ni2PdZn8", "space_group": "C2/m", "property": "relaxed structure and formation energy", "method": {"name": "r²SCAN", "program": "dft", "known_error": "On alloys and other crystals with few anions or none in our tests, it missed measured formation enthalpies by 0.05 eV per atom and volumes by 1.5% on average. Its competing phases and elements may have used any of our builds. Put on one zero, their energies agreed within 0.13 meV per atom in nine of ten, but about one magnetic run in fifty ended in another state."}, "notes": ["A learned potential took the relaxation's first steps, and DFT finished it. No distortion of lower symmetry was looked for, except any that an order of spins or orbitals brings, so the crystal may be unstable against one.", "The hull is built from a list of measured and predicted phases of these elements, in the same method. Most of those were relaxed by a learned potential and then loosely by DFT, which in a few left the potential's cell as it was.", "In our tests the cohesive energies of 22 transition metals missed by 0.4 eV per atom on average, and a compound carries its elements' errors in proportion.", "The states at the Fermi level are averaged over about 0.1 eV.", "A label such as Zn1 counts that element's sites, in the structure's order.", "The formation energy is relative to ferromagnetic fcc Ni, fcc Pd (ferromagnetic in r²SCAN, unlike the real metal; the moments lower that metal by about 10 meV per Pd atom) and hcp Zn.", "Our list of phases has no other structure of this formula, so none was compared."], "structure": {"cell": {"a": 13.253, "b": 3.775, "c": 6.077, "beta": 109.59}, "sites": [["Ni", "4i", 0.2725, 0, 0.355], ["Pd", "2a", 0, 0, 0], ["Zn", "4i", 0.1035, 0, 0.4639], ["Zn", "4i", 0.184, 0, 0.911], ["Zn", "4i", 0.3555, 0, 0.7959], ["Zn", "4i", 0.4527, 0, 0.2723]], "relaxed_in": "r²SCAN", "before_relaxation": {"source": "a calculated one from the Alexandria database", "space_group": "C2/m", "cell": {"a": 13.596, "b": 3.782, "c": 6.186, "beta": 109.22}, "sites": [["Ni", "4i", 0.2731, 0, 0.3552], ["Pd", "2a", 0, 0, 0], ["Zn", "4i", 0.1039, 0, 0.462], ["Zn", "4i", 0.1835, 0, 0.9104], ["Zn", "4i", 0.3557, 0, 0.7979], ["Zn", "4i", 0.4532, 0, 0.2728]]}}, "values": {"formation_energy_eV_per_atom": -0.241, "energy_above_hull_meV_per_atom": 30, "cohesive_energy_eV_per_atom": 2.53, "band_gap_eV": 0.0, "states_at_fermi_level_per_eV_per_atom": 0.25, "unenhanced_sommerfeld_coefficient_mJ_per_K2_per_mol_of_atoms": 0.58, "density_g_per_cm3": 8.66, "volume_Å3_per_atom": 13.02, "magnetic_order": "none", "dimensions_of_bonding": 3, "is_polar": false, "nearest_neighbours_Å": {"Ni–Zn": 2.5, "Zn–Zn": 2.55, "Pd–Zn": 2.67}, "neighbours": {"Ni": "10 Zn at 2.50 to 2.67 Å and 2 Ni at 2.78 Å [cuboctahedron]", "Pd": "12 Zn at 2.67 to 2.72 Å [cuboctahedron]", "Zn1": "3 Ni (2 at 2.50 and 1 at 2.54 Å), 8 Zn at 2.57 to 2.92 Å and 1 Pd at 2.69 Å", "Zn2": "8 Zn at 2.55 to 2.76 Å, 3 Ni (1 at 2.56 and 2 at 2.67 Å) and 1 Pd at 2.67 Å [cuboctahedron]", "Zn3": "3 Ni (2 at 2.50 and 1 at 2.53 Å), 7 Zn at 2.59 to 2.76 Å and 2 Pd at 2.68 Å [cuboctahedron]", "Zn4": "9 Zn at 2.59 to 2.75 Å, 1 Ni at 2.60 Å and 2 Pd at 2.72 Å [cuboctahedron]"}, "shortest_distances_of_other_pairs_Å": {"Ni–Pd": 3.53, "Pd–Pd": 3.77}, "lowest_mixture_of_other_formulas": [{"formula": "Ni16Zn53", "space_group": "Cmce", "share_of_atoms": 0.509, "formation_energy_eV_per_atom": -0.201, "structure_is_from": "the Materials Project"}, {"formula": "PdZn3", "space_group": "I4/mmm", "share_of_atoms": 0.364, "formation_energy_eV_per_atom": -0.376, "structure_is_from": "the Materials Project"}, {"formula": "NiZn", "space_group": "P4/mmm", "share_of_atoms": 0.128, "formation_energy_eV_per_atom": -0.254, "structure_is_from": "the Materials Project"}], "energy_above_that_mixture_meV_per_atom": 30}, "notes_on_the_results": {"notes": ["No lower state came from starting with parallel or opposed spins."]}, "run_times": {"relaxation_and_ground_state": ["The learned potential PET-OMat, first guess at the structure, which DFT may not use (11 atoms): 13 s on 4 vCPUs (AMD EPYC).", "r²SCAN single point, 5 runs (11 atoms): from 22 s to 34 s (both of those: 240 k-points, light settings) on 4 vCPUs (Intel Xeon), summing to 2.2 min.", "r²SCAN single point, 9 runs: from 5 s (11 atoms, 243 k-points, spin-polarised, light settings) to 44 s (22 atoms, 144 k-points, spin-polarised, light settings) on 16 vCPUs, summing to 3.4 min.", "r²SCAN relaxation, 2 runs (11 atoms): 12 s (648 k-points, 5 steps) and 20 s (270 k-points, 8 steps) on 16 vCPUs.", "r²SCAN single point with band energies (11 atoms, 360 k-points, bands at 414 k-points): 31 s on 16 vCPUs (Intel Xeon).", "Together these used 81 vCPU-minutes."]}}